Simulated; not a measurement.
{"formula": "ScRhSb", "space_group": "Pnma", "property": "Mössbauer parameters", "of": {"nucleus": "121Sb"}, "method": {"name": "r²SCAN", "program": "dft", "known_error": "In our tests its isomer shifts missed 16 measured ones by 0.5 mm/s on average, and its quadrupole couplings missed 83 measured ones of various elements, three of them Sb's, by 10% in the median."}, "notes": ["The parameters are for atoms at rest. Velocities are for the γ ray of 37.13 keV. The coupling is eQVzz, for the ground level's tabulated quadrupole moment Q of −543 mb (Stone, IAEA, INDC(NDS)-0833, 2021).", "The isomer shift is against InSb, from the density at the nucleus by a straight line that is fitted to the measured shifts of 16 sites. In our tests that line put InSb itself at +0.47 mm/s, and not at zero. How well it ranks similar crystals hasn't been tested.", "Spin–orbit coupling is left out, which can move the gradients at and beside Sb. In our tests it moved some heavy elements' by next to nothing, and Bi's in Bi₂Se₃ by over half."], "values": {"sites": {"Sb": {"isomer_shift_mm_per_s": 2.56, "quadrupole_coupling_mm_per_s": -3.58, "Vzz_1e21_V_per_m2": 8.16, "asymmetry": 0.27, "Vzz_axis": "towards a neighbouring Rh"}}}, "structure": {"cell": {"a": 6.776, "b": 4.417, "c": 7.7}, "sites": [["Sc", "4c", 0.0042, 0.25, 0.2069], ["Rh", "4c", 0.3093, 0.25, 0.9189], ["Sb", "4c", 0.2085, 0.25, 0.5939]], "relaxed_in": "r²SCAN", "starting_structure": "a guess, made by putting other elements into a known structure and scaling its cell"}, "ground_state": {"method": "r²SCAN", "program": "dft", "energy_above_hull_meV_per_atom": 61, "magnetic_order": "none"}, "notes_on_the_results": {"notes": ["By Löwdin's projections, Sb's valence shell holds 1.50 s and 3.74 p electrons, of which the p orbital along the axis of Vzz holds 1.22 electrons, and the two across it 1.26 each on average. These counts move charge from anions to cations, so they compare only between sites with like neighbours, and to about 0.03 electron. In our tests an imbalance of under 0.2 electron followed the gradient poorly. In a few test crystals an s electron was worth about −19 mm/s of shift, and a p electron +1.", "The remaining notes are on the crystal's structure and ground state.", "The crystal lies 61 meV per atom above another structure of this formula, one from OQMD in space group F-43m."]}, "run_times": {"this_property": ["r²SCAN single point with electric field gradients, 2 runs (12 atoms): 8 s (400 k-points) and 17 s (840 k-points) on 16 vCPUs (AMD EPYC).", "r²SCAN single point (12 atoms, 400 k-points): 13 s on 16 vCPUs (AMD EPYC).", "Together these used 10 vCPU-minutes."]}}